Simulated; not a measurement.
{"formula": "EuCd", "space_group": "Pm-3m", "property": "Bader charges", "method": {"name": "r²SCAN, with Bader's analysis of the density", "program": "our DFT code", "known_error": "In our tests on over 100 crystals, our DFT code's and VASP's mean charges of an element differed by 0.01 e in the median, and by about 0.3 e at most, in perchlorates, where our DFT code's match a calculation with all the electrons."}, "notes": ["A Bader charge is not an oxidation state: in a salt it's usually smaller, and in an alloy it also counts how the atoms share the space.", "Our own script averages the atoms' charges, and gives any maximum of the density on a bond between two like atoms of a non-metal or metalloid to those atoms.", "Electrons between the atoms, as in an electride, count as an atom's unless the density has a maximum there.", "The remaining notes are on the crystal's structure and ground state.", "r²SCAN puts Eu's filled 4f levels too high, which narrows the gap of a compound of divalent Eu or closes it, and its volume can be 5% too small.", "r²SCAN can choose the wrong magnetic order in a metal."], "caution": "The crystal's structure or ground state is in some doubt; see the notes after the results.", "structure": {"cell": {"a": 3.907}, "sites": [["Eu", "1a", 0, 0, 0], ["Cd", "1b", 0.5, 0.5, 0.5]], "relaxed_in": "r²SCAN", "starting_structure": "a calculated one from the Materials Project"}, "values": {"mean_charges_e": {"Eu": 1.12, "Cd": -1.12}, "mean_basin_volumes_Å3": {"Eu": 23.8, "Cd": 35.9}}, "ground_state": {"method": "r²SCAN", "program": "our DFT code", "energy_above_hull_meV_per_atom": 0, "magnetic_order": "antiferromagnetic"}, "notes_on_the_results": {"notes": ["The remaining notes are on the crystal's structure and ground state.", "In its magnetic order, a distortion strains the crystal by up to 1.5%, which is averaged out in the structure that is given."]}, "run_times": {"this_property": ["Our DFT code, r²SCAN single point with Bader charges (4 atoms, 1,764 k-points, spin-polarised): 99 s on 4 vCPUs (AMD EPYC)."]}}